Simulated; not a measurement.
{"formula": "Cr4WF12", "space_group": "I4/mmm", "property": "orbital make-up of the electronic states", "method": {"name": "r²SCAN+U (U = 1 eV on Cr and 3 eV on W), with Löwdin's projections of the states", "program": "our DFT code", "known_error": "In our tests on eleven compounds of Cr to Ni, VASP's U, which acts on other orbitals than our DFT code's, gave the d states 1 to 9 points more of the valence edge, in one made the lowest empty state another band's, and moved the d states' centre up by up to 0.4 eV and the anion's p down by up to 0.6 in the five where those were compared, while another choice of orbitals often changes a share by 10 to 60% of itself."}, "notes": ["Our DFT code projects the states on free atoms' orbitals, made orthogonal by Löwdin's method, and our own script averages over energy, so counts and shares are approximate.", "A shell's centre is the mean energy of the middle 80% of its filled states, over all its element's atoms, and its marks are the means around their 10% and 90% points. Its count includes its share of the bonds, so a formally empty shell has one too.", "What a shell has below the lowest energy that is counted, as in the 2s bands of N, O and F, is left out, so its count can be short.", "Energies are from the valence-band top, and states are counted down to −12 eV. A shell may have gaps between its marks, so its centre is a mean and needn't be a level. Weight in a distant band can pull a mark far out, and the centre too.", "The U lowers the filled states of the shell that it acts on and raises the empty ones, so these figures depend on its size.", "The shares of the highest filled and the lowest empty state are means over any states that are degenerate with them. Those within 0.3 eV can differ, since a flatter band nearby can outweigh that state.", "The rest of the states lies in shells that aren't named, such as most elements' outer s, or in no orbital, as between the atoms. Most metals' empty p shells aren't projected on, so their neighbours' counts and shares take in part of that weight.", "These states are calculated without spin–orbit coupling, which would split W 5d.", "The remaining notes are on the crystal's structure and ground state.", "The gap in r²SCAN+U may be too narrow, but a U on Mo or W can also open a gap in a crystal that is really a metal.", "The magnetic orders were compared without spin–orbit coupling, which is strong on W, and can change which is lowest.", "r²SCAN+U can choose the wrong magnetic order, or give one to a crystal that really has none."], "caution": "The crystal's structure or ground state is in some doubt; see the notes after the results.", "structure": {"cell": {"a": 8.301, "c": 7.392}, "sites": [["Cr", "8f", 0.25, 0.25, 0.25], ["W", "2a", 0, 0, 0], ["F", "8h", 0.3009, 0.3009, 0], ["F", "16n", 0, 0.2048, 0.165]], "relaxed_in": "r²SCAN+U (U = 1 eV on Cr and 3 eV on W)", "starting_structure": "a calculated one from the Alexandria database"}, "values": {"filled_shells": {"Cr 3d": {"electrons_per_atom": 4.3, "centre_eV": -2.0, "lower_mark_eV": -6.8, "upper_mark_eV": -0.6}, "W 5d": {"electrons_per_atom": 3.3, "centre_eV": -6.05, "lower_mark_eV": -9.1, "upper_mark_eV": -2.8}, "F 2p": {"electrons_per_atom": 5.6, "centre_eV": -6.7, "lower_mark_eV": -8.5, "upper_mark_eV": -5.3}}, "shares_within_0.3_eV_of_the_valence_band_top_percent": {"Cr 3d": 81, "F 2p": 17, "the rest": 2}, "shares_within_0.3_eV_of_the_conduction_band_bottom_percent": {"Cr 3d": 72, "F 2p": 5, "the rest": 23}, "shares_of_the_highest_filled_state_percent": {"Cr 3d": 79, "F 2p": 20, "the rest": 1}, "shares_of_the_lowest_empty_state_percent": {"Cr 3d": 67, "F 2p": 3, "the rest": 30}, "other_spins_edge_below_the_valence_band_top_eV": 5.01, "other_spins_edge_above_the_conduction_band_bottom_eV": 0.78, "top_and_bottom_have_opposite_spins": false}, "ground_state": {"method": "r²SCAN+U", "program": "our DFT code", "energy_above_hull_meV_per_atom": 239, "magnetic_order": "ferromagnetic"}, "notes_on_the_results": {"notes": ["The remaining notes are on the crystal's structure and ground state.", "The lowest calculated mixture of competing phases rests on the fitted energy of W, with which that metal's compounds are usually off by 0.1 eV for each of its atoms, and seldom by over 0.3. Alloys and other metal-rich compounds of W are left out in r²SCAN+U, and one of them might lower the mixture.", "The gap depends on the magnetic order: on the k-points of the final runs in r²SCAN+U, an order with opposed spins at +3.1 meV per Cr or W atom has a gap about 0.4 eV wider than the given order's.", "The electrons with a U may settle in several states, and this is the lowest that a search found in this cell."]}, "run_times": {"this_property": ["Our DFT code, r²SCAN+U single point with density of states (17 atoms, 5×5×5 k-mesh, 10×10×10 k-mesh for the density of states, spin-polarised): 38 s on 16 vCPUs (AMD EPYC)."]}}